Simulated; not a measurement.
{"step": "CHCC* → CHC* + C*", "face": "HfN(100)", "about": "Part of a network of reactions for the thermal atomic layer deposition of HfN on itself. The slab was cut from the crystal at rev-vdW-DF2's lattice (a = 4.529 Å), and is 6.9 Å thick, with its lowest 50% of atoms held and Hf and N outermost. In rev-vdW-DF2 it had the lowest surface energy of 6 endings with the film's own formula, of 6 low-index faces that aren't polar, each in its smallest cell. In rev-vdW-DF2's tests of this slab with Cl, CO and an adatom, a finer k-mesh than the energies' moved an energy of adsorption by up to 0.02 eV (1.1%), a wider cell (where the site was the same) by 0.01 eV (0.6%), and more held layers by 0.07 eV (3.0%), where the percentages are of those energies' mean size. Its low work function can bring the program's warning of density in the vacuum, but 7.5 Å more vacuum moved the energies of NH₃, NH₂ and Br by at most 0.001 eV (0.1% of their binding). Vibrations are taken on a rigid slab, so by the reduced mass the stretch of a bond to one of its N, other than H's, can be a quarter or more too low.", "method": "Plane-wave PAW DFT in our DFT code. rev-vdW-DF2 made the structures and vibrations, from starts that learned potentials proposed, and r²SCAN+rVV10, optB88-vdW and RPBE are single points on those structures. optB88-vdW is close kin to rev-vdW-DF2, so their agreement shows little, and RPBE has no dispersion, so it binds large fragments too weakly. A star marks what is adsorbed. Each fragment is alone in its cell on a clean face, where a film that grows is crowded and rough. Energies are electronic, with no zero-point energy unless they say so. The slab is Hf40N40, with its lowest 40 atoms held, in a cell of 1.03 nm² by 25 Å, with a dipole correction. Its k-mesh is 2×2 shifted for structures and 3×3 for energies, which are extrapolated from a Gaussian smearing of 0.2 eV. Each energy had a search for lower electronic states. rev-vdW-DF2's also tested for a magnet, and the other methods have spin only where it found one. Wavenumbers are with the slab held still, so by the reduced mass the stretch of a bond to one of its atoms is too low, by up to about half where that atom is much the lighter. Reactants and products are each at their lowest found, and apart, from runs that aren't among those timed here. Atoms count as bonded within 1.22 times the sum of their covalent radii plus 0.1 Å, and hollows of different stacking aren't told apart.", "search": "The learned potential PET-MAD began 18 scans and 40 guesses with the bonds half made, and refined the lowest, which it also tried at 24 other places. Another learned potential climbed from 32 copies of the lowest tops. DFT tried 1 of the lowest paths, and a lower one may exist. Moves between sites and conformers are taken to be faster than the step. One calculator jumped between all these structures, which is the likely cause of any warning on its trajectory's energy.", "known_errors": ["Against 15 barriers of small molecules on Ru, Rh, Ir and NiAl, derived from measurements (three are those of functionals that match molecular beams, one of them RPBE), the mean absolute error was 0.41 eV (46% of the mean size) in rev-vdW-DF2, 0.50 (55%) in r²SCAN+rVV10, 0.35 (39%) in optB88-vdW and 0.16 (18%) in RPBE. On average rev-vdW-DF2 put the 7 from the gas 0.56 eV (77%) too low, the 5 splittings on the surface 0.29 eV (31%) too low and the 3 recombinations 0.28 eV (22%) too high. In rev-vdW-DF2, 29 differences between them of over 0.2 eV (0.87 on average) were 58% off, and 86% had the right sign. So rev-vdW-DF2 missed our pass mark (0.2 eV and 25%, with differences under 50% off and 85% right in sign). RPBE met it. Trends between faces are barely tested. No measured case had a halogen, a precursor or a large ligand, or was on Mo or a silicide.", "A random 162 steps were searched again on PET-MAD alone, about three times as hard and from another seed. In rev-vdW-DF2 its top was over 0.1 eV lower (about 14% of a typical barrier) in 24, and that much higher in 11. Only 10 of the lower ones were converged saddles that lead to the products, and those were at most 0.5 eV lower.", "As a test of the program alone, VASP made r²SCAN+rVV10 single points on the same structures for 1099 steps of smaller fragments without spin. Its barriers differed from our DFT code's by a mean 0.004 eV (0.6% of their mean size), and by at most 0.03."], "outcome": "The top is a saddle that was converged on DFT's forces, with a negative curvature along its mode. DFT relaxations from its two sides gave the structures before and after it. Those could stop at 0.05 eV/Å, so either may be a shelf and no true minimum.", "top_above_the_reactants_eV": {"rev-vdW-DF2": 2.0, "r²SCAN+rVV10": 2.06, "optB88-vdW": 2.03, "RPBE": 1.97, "range": "0.09 eV, 4% of their mean size (0.06 eV without RPBE)"}, "reaction_energy_eV": {"rev-vdW-DF2": 1.14, "r²SCAN+rVV10": 1.13, "optB88-vdW": 1.16, "RPBE": 1.17, "range": "0.04 eV, 3% of their mean size (0.03 eV without RPBE)", "signs": "agree"}, "rates": {"about": "By transition-state theory, at kT/h over the highest in free energy of the top and the two sides, with no tunnelling, diffusion or count of equivalent paths. Where two fragments meet, a constant is per site, and is to be multiplied by both coverages. The adsorbate's atoms vibrate harmonically on a rigid slab, with imaginary modes and those under 50 cm⁻¹ raised to that, which understates the entropy of what is loosely bound.", "°C": [200, 300, 400], "forward": {"rev-vdW-DF2_zero_point_change_to_the_top_eV": -0.06, "rev-vdW-DF2_prefactor_over_the_top_at_300_°C_per_s": "4.2e+12", "log10_rate_constant_per_s": {"rev-vdW-DF2": [-8.0, -4.4, -1.8], "r²SCAN+rVV10": [-8.7, -4.9, -2.3], "optB88-vdW": [-8.3, -4.7, -2.1], "RPBE": [-7.7, -4.1, -1.6], "range": [1.0, 0.8, 0.7], "range_without_RPBE": [0.7, 0.5, 0.5]}}, "backward": {"rev-vdW-DF2_zero_point_change_to_the_top_eV": 0.0, "rev-vdW-DF2_prefactor_over_the_top_at_300_°C_per_s": "2.1e+12", "log10_rate_constant_per_s": {"rev-vdW-DF2": [3.2, 4.8, 5.9], "r²SCAN+rVV10": [2.4, 4.1, 5.3], "optB88-vdW": [3.0, 4.6, 5.8], "RPBE": [3.8, 5.3, 6.3], "range": [1.4, 1.2, 1.0], "range_without_RPBE": [0.8, 0.7, 0.6]}}}, "in_rev-vdW-DF2": {"apart": {"CHCC*": "C to 2 Hf (×2); C to 1 Hf", "C*": "C to 4 Hf and 1 N", "CHC*": "C to 2 Hf; C to 1 Hf"}, "along_the_path": {"before": {"eV_against_the_top_on_the_structures_mesh": -0.45, "parting_C1–C2_Å": 1.48, "bonded": "C to 4 Hf and 1 N; C to 2 Hf; C to 1 Hf"}, "top": {"eV_against_the_top_on_the_structures_mesh": 0.0, "parting_C1–C2_Å": 2.15, "bonded": "C to 4 Hf and 1 N; C to 2 Hf; C to 1 Hf"}, "after": {"eV_against_the_top_on_the_structures_mesh": -0.05, "parting_C1–C2_Å": 2.54, "bonded": "C to 4 Hf and 1 N; C to 2 Hf; C to 1 Hf"}}, "at_the_top": {"bonds_to_the_slab_Å": {"C1–N(s)": [1.42], "C1–Hf(s)": [2.33, 2.34, 2.48, 2.54], "C2–Hf(s)": [2.19, 2.38], "C3–Hf(s)": [2.21]}, "own_bonds_Å": {"C2–C3": 1.34, "C3–H4": 1.1}, "bader_charge_e": -1.67, "bader_charges_e": {"C1": -0.55, "C2": -0.66, "C3": -0.48, "H4": 0.03}, "work_function_eV": {"clean": 2.87, "with_it": 3.65}, "d_band_centre_of_the_bonded_atoms_when_clean_eV": 1.44, "largest_move_of_a_slab_atom_Å": 0.53, "wavenumbers_cm-1": "171i 227 291 372 436 466 539 637 743 899 1400 3022", "structure_Å": "C1 0.00 0.00 1.06; C2 -0.81 1.74 2.01; C3 0.21 2.47 2.48; H4 0.15 3.19 3.30; Hf(s) 1.92 -0.73 -0.03; Hf(s) -1.12 -1.74 -0.03; Hf(s) 0.86 2.23 0.38; Hf(s) -2.04 1.29 0.26; N(s) -0.12 0.31 -0.33"}}, "run_times": ["a search for a fragment's poses with the learned potential PET-MAD (84 atoms): 374 s on 16 vCPUs (AMD EPYC).", "a search for a step's saddles with the learned potential PET-MAD (84 atoms): 351 s on 16 vCPUs (Intel Xeon).", "rev-vdW-DF2 search for a saddle and its ends in our DFT code, with the learned potential PET-MAD choosing the steps (84 atoms): 356 s on 16 vCPUs (AMD EPYC).", "rev-vdW-DF2 relaxation of a slab in our DFT code (80 atoms): 41 s on 16 vCPUs (AMD EPYC).", "rev-vdW-DF2 single point on a slab in our DFT code, with a search for lower electronic states, 3 runs (80 to 84 atoms): 50 to 889 s each on 16 vCPUs (AMD EPYC, Intel Xeon).", "r²SCAN+rVV10 single point on a slab in our DFT code, with a search for lower electronic states, 2 runs (80 to 84 atoms): 185 to 218 s each on 16 vCPUs (AMD EPYC).", "optB88-vdW single point on a slab in our DFT code, with a search for lower electronic states, 2 runs (80 to 84 atoms): 66 to 68 s each on 16 vCPUs (AMD EPYC).", "RPBE single point on a slab in our DFT code, with a search for lower electronic states, 2 runs (80 to 84 atoms): 60 to 77 s each on 16 vCPUs (AMD EPYC).", "searches for saddles and their ends with a learned potential, and not DFT (84 atoms): 17 s on one shared H100.", "rev-vdW-DF2 force constants of an adsorbate by finite differences in our DFT code (84 atoms): 1,078 s on 16 vCPUs (Intel Xeon)."]}